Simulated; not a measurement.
{"material": "amorphous SiO₂/largely crystalline HfO₂ with an oxide layer of 75% Nb and 25% Be", "family": "dipole layers between amorphous silica and largely crystalline hafnia", "design": {"dopant": "Nb", "codopant": "Be", "share": 25}, "added_cations_1e14_per_cm2": {"Be": 1.81, "Nb": 5.44}, "method": "Learned potentials made this structure. NEP89 quenched the two films, and PET-MAD relaxed them, and then, with every mass set to 25 u, melted the middle of the stack at 5000 K, held it at 3200 K for 4.5 ps, cooled it to 1400 K in 9 ps and then to 100 K, and relaxed it. r²SCAN at 500 eV (PAW, Γ point, dipole correction) then relaxed it for up to 12 steps, towards 0.12 eV/Å. Atoms tagged 0 stayed where the potentials put them, and those tagged 2 moved as one body. The undoped stacks' and crystalline oxides' values were calculated beforehand in the DFT code, with the same PAW files. A threshold shift is the vacuum step of a blank, which is the same stack with a layer of HfO₂, less this stack's.", "check_against_measurements": "This method missed its check: for six elements, differences between mean shifts were 0.32 V off, where 0.25 was allowed and predicting no change gives 0.44. That supports a large change's direction, and not its size. The other quantities are unchecked. No measured shift was compared for Be. No measured shift was compared for Nb.", "limits": "There is no silicon channel, gate metal or fixed charge, and the layer was put at the interface by hand. The potentials have no explicit long-range electrostatics. PET-MAD's energies favour large dipoles more than r²SCAN's do, so it probably exaggerates differences between layers. The slab's free faces can set its gap. The melt's height is fixed by an assumed volume for each oxide, which the added thickness mostly repeats.", "note": "This is one small glass. Its step scatters from glass to glass by 0.6 to 1.2 V, depending on the layer, so only the mean of many is a prediction. A state's shares are as the DFT code divides it among the atoms, and another division would give other shares.", "zero_of_the_shifts": "The blank only adds HfO₂ to HfO₂, which should shift nothing, yet its vacuum step lies 0.26 ± 0.05 V from that of the stack with no layer, for an unknown cause. So the zero of these shifts is unsure by about that much, and those from the blank were mostly more negative than the measured ones. This layer's mean shift is negative from the blank and positive from the stack with no layer, so the calculation doesn't show which way it moves a threshold.", "threshold_shift_of_all_cells_V": {"mean": -0.161, "standard_error": 0.064, "cells": 128, "mean_from_the_stack_with_no_layer": 0.104}, "r2SCAN": {"vacuum_step_hafnia_less_silica_eV": -1.615, "slab_gap_eV": 3.254, "highest_filled_state_shares": {"O": 0.94, "Si": 0.0, "Hf": 0.05, "Nb": 0.0, "Be": 0.0}, "lowest_empty_state_shares": {"O": 0.33, "Si": 0.0, "Hf": 0.04, "Nb": 0.63, "Be": 0.0}, "threshold_shift_V": 0.325, "largest_force_left_eV_per_angstrom": 0.082, "dopants": {"Be": {"effective_coordination_number": 3.07, "oxygen_bond_angstrom": 1.59, "share_of_its_oxygens_on_Si": 0.14, "share_of_its_oxygens_on_Hf": 0.71}, "Nb": {"effective_coordination_number": 4.52, "oxygen_bond_angstrom": 1.913, "share_of_its_oxygens_on_Si": 0.3, "share_of_its_oxygens_on_Hf": 0.39}}, "Si_O_Si_bridges": 44, "oxygens_on_one_Si": 9, "O_O_bonds": 0}, "structure_from_the_learned_potentials": {"cell_angstrom": [10.5, 10.5, 29.0], "elements": "O Si O Si O O O Si Si Si Si O O O O O O O Si O O O O O O O O Si Si O O O Si Si Si Si O O O O O Si O Si Si O O Si O O O Si Si Si O O Si O O O O O O O O O O Si Si O O Si O O O Hf Hf O O O O Hf Hf O O Hf O O O Hf Hf O Hf O O O O O O Hf Hf Hf O Hf Hf O O O O O O O O O Hf Hf Hf O O O O Hf Hf O O O Hf O O Hf O Hf Hf O Hf O O O O Hf O O O O O O O O O O Nb O Be Nb O O O O O Nb O Nb Nb O O Be O O Nb", "tags": "0001110010001000011100110010001011000011000011100001111111001111101111101221112211222212211111211122221112111111111222212222221111212121221222221111111111111111111111111", "positions_angstrom": [[5.39, 8.342, 5.712], [2.246, 3.444, 5.796], [2.34, 6.485, 7.78], [1.808, 8.98, 12.578], [9.02, 5.195, 10.516], [6.646, 6.747, 14.315], [1.194, 2.421, 5.078], [0.856, 8.887, 6.294], [7.853, 4.27, 9.91], [4.861, 2.137, 6.41], [2.404, 6.354, 6.151], [0.125, 1.775, 7.403], [9.657, 9.044, 10.299], [1.341, 10.381, 5.857], [5.27, 7.155, 8.028], [6.27, 3.005, 6.422], [5.158, 4.375, 8.271], [3.609, 0.936, 10.448], [2.092, 1.207, 10.964], [3.939, 5.994, 10.208], [3.773, 2.955, 5.503], [7.704, 4.504, 8.306], [8.556, 9.76, 12.712], [2.505, 4.267, 13.621], [3.962, 6.274, 5.782], [1.108, 8.76, 7.892], [2.574, 8.003, 9.917], [6.443, 4.4, 7.275], [5.823, 9.786, 6.326], [7.312, 9.922, 5.737], [7.736, 0.124, 10.236], [1.628, 7.661, 5.556], [2.814, 5.12, 14.98], [4.845, 4.757, 9.828], [0.986, 2.712, 8.383], [5.941, 8.342, 8.883], [6.418, 5.698, 6.283], [5.719, 9.681, 7.954], [1.641, 10.354, 11.72], [8.334, 7.374, 11.969], [4.353, 1.982, 7.962], [0.433, 1.247, 5.9], [5.031, 0.62, 5.852], [8.786, 10.09, 6.29], [9.37, 8.638, 11.868], [5.108, 8.465, 10.245], [3.14, 8.13, 12.261], [1.553, 7.498, 8.794], [9.752, 8.802, 6.026], [9.444, 0.815, 5.438], [1.853, 4.984, 5.461], [1.38, 3.841, 12.547], [0.093, 5.149, 10.082], [3.907, 7.517, 10.898], [0.34, 8.266, 12.459], [1.827, 2.376, 12.045], [7.224, 1.524, 10.769], [3.991, 3.443, 10.24], [0.121, 3.906, 9.031], [8.699, 10.322, 7.905], [7.539, 8.227, 9.083], [6.404, 4.858, 10.544], [7.683, 4.65, 13.166], [0.362, 6.587, 9.414], [1.384, 1.698, 9.585], [2.088, 3.343, 7.395], [1.138, 4.861, 11.292], [8.473, 9.554, 9.313], [4.424, 2.014, 9.566], [5.97, 1.869, 9.87], [8.203, 2.778, 10.439], [5.295, 6.881, 6.426], [1.896, 9.342, 14.236], [7.799, 0.699, 23.918], [7.47, 9.449, 22.104], [4.894, 6.079, 19.797], [5.394, 9.444, 16.515], [0.915, 7.464, 20.224], [10.239, 0.704, 23.867], [4.942, 9.456, 21.908], [0.697, 0.563, 16.757], [1.944, 4.188, 18.235], [1.108, 4.199, 22.393], [2.548, 4.198, 23.919], [4.989, 7.704, 23.866], [8.944, 5.949, 23.493], [0.828, 4.287, 20.144], [7.798, 4.199, 23.922], [2.221, 2.449, 22.105], [9.837, 2.299, 19.771], [7.471, 7.701, 18.57], [3.99, 10.342, 17.745], [7.507, 3.957, 18.111], [6.133, 0.756, 20.316], [2.548, 0.698, 23.919], [6.107, 5.934, 18.155], [5.247, 6.772, 12.053], [0.906, 0.888, 20.265], [7.471, 2.451, 22.106], [3.693, 5.949, 23.494], [3.694, 9.448, 23.493], [6.358, 4.201, 22.394], [0.687, 6.028, 18.065], [9.907, 5.856, 19.827], [10.044, 9.396, 19.762], [2.22, 9.449, 22.105], [9.655, 8.422, 15.352], [6.178, 7.67, 20.238], [7.974, 2.343, 14.558], [7.242, 4.637, 16.104], [6.499, 10.379, 15.025], [5.759, 4.249, 20.257], [2.255, 6.574, 14.733], [8.836, 7.656, 20.144], [4.982, 2.354, 19.771], [1.107, 0.699, 22.394], [8.944, 2.45, 23.495], [10.239, 4.205, 23.863], [10.193, 2.456, 21.909], [6.725, 7.788, 16.561], [7.799, 7.699, 23.919], [1.108, 7.7, 22.391], [8.944, 9.449, 23.494], [2.548, 7.698, 23.917], [10.192, 9.458, 21.907], [10.192, 5.958, 21.908], [4.918, 9.689, 19.751], [8.881, 2.525, 17.873], [8.963, 0.512, 19.722], [2.089, 7.588, 18.585], [2.221, 5.948, 22.105], [2.216, 0.834, 18.631], [6.358, 7.699, 22.393], [3.799, 7.967, 19.526], [6.357, 0.699, 22.393], [8.68, 4.167, 19.851], [7.471, 5.948, 22.107], [10.239, 7.704, 23.864], [6.358, 9.43, 18.316], [3.693, 2.448, 23.495], [4.943, 2.455, 21.91], [4.988, 4.203, 23.866], [4.989, 0.701, 23.865], [4.942, 5.958, 21.909], [8.719, 6.065, 17.969], [4.08, 8.092, 16.009], [3.181, 5.662, 18.856], [1.392, 9.466, 18.793], [0.788, 2.446, 18.23], [4.453, 5.215, 15.336], [0.374, 9.861, 15.37], [3.591, 0.676, 20.104], [10.232, 2.154, 17.018], [6.023, 6.063, 15.925], [9.606, 5.742, 15.398], [2.226, 4.373, 16.302], [10.386, 3.792, 13.225], [10.127, 3.094, 15.789], [9.755, 0.472, 14.494], [9.091, 3.95, 14.566], [1.361, 8.039, 16.609], [7.782, 0.616, 13.881], [10.011, 7.037, 16.646], [3.273, 2.762, 18.708], [9.327, 8.543, 17.9], [2.622, 7.845, 15.445], [6.916, 1.354, 12.345], [6.085, 2.672, 18.175], [6.932, 6.234, 12.506]]}, "structure_after_r2SCAN": {"cell_angstrom": [10.5, 10.5, 29.0], "elements": "O Si O Si O O O Si Si Si Si O O O O O O O Si O O O O O O O O Si Si O O O Si Si Si Si O O O O O Si O Si Si O O Si O O O Si Si Si O O Si O O O O O O O O O O Si Si O O Si O O O Hf Hf O O O O Hf Hf O O Hf O O O Hf Hf O Hf O O O O O O Hf Hf Hf O Hf Hf O O O O O O O O O Hf Hf Hf O O O O Hf Hf O O O Hf O O Hf O Hf Hf O Hf O O O O Hf O O O O O O O O O O Nb O Be Nb O O O O O Nb O Nb Nb O O Be O O Nb", "tags": "0001110010001000011100110010001011000011000011100001111111001111101111101221112211222212211111211122221112111111111222212222221111212121221222221111111111111111111111111", "positions_angstrom": [[5.39, 8.342, 5.712], [2.246, 3.444, 5.796], [2.34, 6.485, 7.78], [1.832, 9.047, 12.544], [9.026, 5.218, 10.51], [6.697, 6.888, 14.232], [1.194, 2.421, 5.078], [0.856, 8.887, 6.294], [7.863, 4.283, 9.907], [4.861, 2.137, 6.41], [2.404, 6.354, 6.151], [0.125, 1.775, 7.403], [9.684, 9.103, 10.274], [1.341, 10.381, 5.857], [5.27, 7.155, 8.028], [6.27, 3.005, 6.422], [5.158, 4.375, 8.271], [3.643, 0.968, 10.463], [2.124, 1.256, 10.96], [3.962, 6.016, 10.206], [3.773, 2.955, 5.503], [7.704, 4.504, 8.306], [8.647, 9.871, 12.681], [2.552, 4.396, 13.551], [3.962, 6.274, 5.782], [1.108, 8.76, 7.892], [2.563, 7.994, 9.928], [6.443, 4.4, 7.275], [5.823, 9.786, 6.326], [7.312, 9.922, 5.737], [7.698, 0.123, 10.222], [1.628, 7.661, 5.556], [2.885, 5.266, 14.894], [4.855, 4.773, 9.824], [0.986, 2.712, 8.383], [5.941, 8.342, 8.883], [6.418, 5.698, 6.283], [5.719, 9.681, 7.954], [1.632, 10.4, 11.668], [8.356, 7.474, 11.927], [4.353, 1.982, 7.962], [0.433, 1.247, 5.9], [5.031, 0.62, 5.852], [8.786, 10.09, 6.29], [9.417, 8.717, 11.848], [5.102, 8.496, 10.233], [3.167, 8.198, 12.246], [1.553, 7.498, 8.794], [9.752, 8.802, 6.026], [9.444, 0.815, 5.438], [1.853, 4.984, 5.461], [1.428, 3.913, 12.498], [0.096, 5.167, 10.054], [3.918, 7.54, 10.897], [0.378, 8.305, 12.438], [1.867, 2.427, 12.046], [7.241, 1.547, 10.734], [4.003, 3.464, 10.244], [0.121, 3.906, 9.031], [8.699, 10.322, 7.905], [7.539, 8.227, 9.093], [6.416, 4.876, 10.541], [7.723, 4.775, 13.145], [0.337, 6.605, 9.383], [1.413, 1.726, 9.585], [2.088, 3.343, 7.395], [1.184, 4.908, 11.23], [8.466, 9.563, 9.309], [4.442, 2.04, 9.562], [5.996, 1.934, 9.843], [8.239, 2.791, 10.418], [5.295, 6.881, 6.426], [1.956, 9.505, 14.165], [7.883, 0.941, 23.81], [7.555, 9.691, 21.996], [4.988, 6.314, 19.696], [5.452, 9.598, 16.416], [1.006, 7.695, 20.123], [10.324, 0.946, 23.759], [5.026, 9.698, 21.8], [0.802, 0.776, 16.694], [2.038, 4.41, 18.158], [1.193, 4.441, 22.285], [2.632, 4.44, 23.812], [5.073, 7.946, 23.758], [9.029, 6.191, 23.385], [0.925, 4.527, 20.054], [7.883, 4.441, 23.814], [2.306, 2.691, 21.997], [9.926, 2.527, 19.677], [7.558, 7.94, 18.462], [4.051, 10.527, 17.628], [7.594, 4.178, 18.024], [6.217, 0.989, 20.201], [2.633, 0.94, 23.811], [6.19, 6.149, 18.053], [5.25, 6.817, 12.041], [1.0, 1.129, 20.157], [7.555, 2.692, 21.998], [3.778, 6.19, 23.386], [3.778, 9.69, 23.385], [6.443, 4.443, 22.286], [0.775, 6.252, 17.972], [9.996, 6.092, 19.729], [10.142, 9.623, 19.653], [2.305, 9.691, 21.997], [9.74, 8.589, 15.258], [6.278, 7.898, 20.129], [8.057, 2.472, 14.479], [7.324, 4.834, 16.022], [6.553, 10.519, 14.949], [5.864, 4.482, 20.152], [2.304, 6.721, 14.67], [8.922, 7.888, 20.038], [5.07, 2.589, 19.666], [1.192, 0.941, 22.286], [9.029, 2.692, 23.387], [10.324, 4.446, 23.755], [10.278, 2.698, 21.801], [6.806, 7.976, 16.449], [7.884, 7.941, 23.811], [1.193, 7.941, 22.283], [9.028, 9.691, 23.386], [2.633, 7.94, 23.809], [10.277, 9.7, 21.8], [10.276, 6.2, 21.8], [5.004, 9.923, 19.642], [8.959, 2.737, 17.798], [9.061, 0.737, 19.63], [2.189, 7.817, 18.495], [2.305, 6.19, 21.997], [2.303, 1.064, 18.514], [6.442, 7.941, 22.285], [3.895, 8.19, 19.442], [6.442, 0.941, 22.285], [8.777, 4.408, 19.755], [7.556, 6.19, 21.999], [10.324, 7.946, 23.756], [6.433, 9.644, 18.193], [3.778, 2.69, 23.387], [5.028, 2.697, 21.803], [5.073, 4.445, 23.758], [5.074, 0.943, 23.757], [5.026, 6.2, 21.802], [8.798, 6.293, 17.864], [4.154, 8.177, 15.993], [3.275, 5.891, 18.764], [1.496, 9.687, 18.716], [0.869, 2.686, 18.137], [4.523, 5.36, 15.231], [0.478, 10.032, 15.335], [3.681, 0.9, 19.984], [10.317, 2.36, 16.951], [6.072, 6.246, 15.85], [9.71, 5.908, 15.311], [2.302, 4.536, 16.222], [10.426, 3.883, 13.156], [10.189, 3.284, 15.725], [9.83, 0.61, 14.461], [9.141, 4.103, 14.496], [1.452, 8.26, 16.518], [7.858, 0.734, 13.833], [10.086, 7.216, 16.538], [3.363, 2.987, 18.61], [9.423, 8.775, 17.789], [2.695, 7.96, 15.421], [6.941, 1.42, 12.315], [6.165, 2.905, 18.068], [6.959, 6.322, 12.434]]}, "run_times": ["melt and quench of 2 cells with the learned potential PET-MAD, 64 runs (169 atoms): 3,645 to 6,798 s each on 4 vCPUs (AMD EPYC).", "r²SCAN relaxation, 128 runs (169 atoms): 113 to 1,267 s each on 16 vCPUs (AMD EPYC, Intel Xeon).", "HSE06 single point, 4 runs (169 atoms): 490 to 841 s each on 16 vCPUs (AMD EPYC, Intel Xeon)."]}